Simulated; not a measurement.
{"formula": "Rb2Pb2O3", "space_group": "I2_13", "property": "spin–orbit splittings at the band edges", "method": {"name": "r²SCAN with spin–orbit coupling", "program": "dft", "known_error": "In our tests on 11 semiconductors with no atom heavier than tellurium, r²SCAN's split-off energies were typically 5% under the measured ones (in Carrier and Wei, arXiv:cond-mat/0403409), while its gaps are usually too narrow, and its spin splittings have had only one test against measurement (Sakano et al., arXiv:1205.3005)."}, "notes": ["The bands, and so the gap, were made self-consistent with spin–orbit coupling, with no atom moved.", "Coordinates of k are in the reciprocal axes of the conventional cell.", "The remaining notes are on the crystal's structure and ground state.", "The gap in r²SCAN is typically 20 to 30% too narrow, by our tests.", "With spin–orbit coupling a gap in r²SCAN is usually too narrow, so it needn't be nearer the real one than the gap without."], "caution": "The crystal's structure or ground state is in some doubt; see the notes after the results.", "structure": {"cell": {"a": 8.766}, "sites": [["Rb", "8a", 0.0157, 0.0157, 0.0157], ["Pb", "8a", 0.2475, 0.2475, 0.2475], ["O", "12b", 0.2724, 0, 0.25]], "relaxed_in": "r²SCAN", "starting_structure": "a calculated one from the Materials Project"}, "values": {"r²SCAN_gap_without_the_coupling_eV": 2.15, "r²SCAN_gap_with_the_coupling_eV": 1.5, "valence_top_at": "H", "conduction_bottom_at": "near k = (0.96, 0, 0)", "valence_spin_splitting_meV": 0, "valence_spin_splitting_coefficient_α_eV_Å": "under 0.05", "conduction_spin_splitting_meV": 33, "conduction_spin_splitting_coefficient_α_eV_Å": 0.56}, "ground_state": {"method": "r²SCAN", "program": "dft", "energy_above_hull_meV_per_atom": 0, "magnetic_order": "none"}, "notes_on_the_results": {"notes": ["Without the coupling, neither edge is a threefold level that lies clear of the other bands, so no split-off energy is given.", "Spins at the valence edge: the band's two branches lie within 1 meV of each other. Near H they have no splitting that is linear in k, or one with a coefficient under 0.05 eV Å. The fit gives about 0.015, which is too small to be resolved here.", "Spins at the conduction edge: the band's two branches lie 33 meV apart. The edge lies 0.030 Å⁻¹ from H, where time reversal makes them meet, and 7.5 meV lower than the band there. Near H they part by 2αk, with a linear coefficient α of 0.56 eV Å in every direction. The spins point towards the point or away from it, in a radial pattern. Their component along any one axis makes up at most 33% of their squared length, with each direction of k weighted by its splitting squared. Rashba's pattern makes up 0% of the spins' squared length, with the same weights.", "The remaining notes are on the crystal's structure and ground state.", "Learned potentials relaxed some other structures of this formula and put them higher, and DFT didn't calculate them, so one may still be lower."]}, "run_times": {"this_property": ["r²SCAN+SOC single point with band energies (14 atoms, 3×3×3 k-mesh, with a search for the band edges over many further k-points): 22 s on 16 vCPUs (AMD EPYC)."]}}